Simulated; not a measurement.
{"material": "amorphous SiO₂/largely crystalline HfO₂ with an oxide layer of 50% Li and 50% Sn, at 3.6×10¹⁴ cations/cm²", "family": "thinner and thicker dipole layers between amorphous silica and largely crystalline hafnia", "design": {"dopant": "Sn", "codopant": "Li", "share": 50, "cations": 4}, "added_cations_1e14_per_cm2": {"Li": 1.81, "Sn": 1.81}, "method": "Learned potentials made this structure. NEP89 quenched the two films, and PET-MAD relaxed them, and then, with every mass set to 25 u, melted the middle of the stack at 5000 K, held it at 3200 K for 4.5 ps, cooled it to 1400 K in 9 ps and then to 100 K, and relaxed it. r²SCAN at 500 eV (PAW, Γ point, dipole correction) then relaxed it for up to 12 steps, towards 0.12 eV/Å. Atoms tagged 0 stayed where the potentials put them, and those tagged 2 moved as one body. The undoped stacks' and crystalline oxides' values were calculated beforehand in the DFT code, with the same PAW files. A threshold shift is the vacuum step of a blank, which is the same stack with a layer of HfO₂, less this stack's. The blank's layer has as many cations as this one. What HSE06 adds to the blank is taken from a blank with eight. No cell was tested for whether bonds still join the silica to the hafnia.", "check_against_measurements": "At this dose the method failed its check. With La, Al and Y, mean shifts from the blank were 0.165 V off, where predicting no shift gives 0.166, though the three came out in the measured order. From the stack with no layer, which wasn't the check's zero, they were 0.05 V off. The measured values were interpolated or scaled from other doses, and the other elements and quantities are unchecked at this one. No measured shift was compared for Li. No measured shift was compared for Sn.", "limits": "There is no silicon channel, gate metal or fixed charge, and the layer was put at the interface by hand. The potentials have no explicit long-range electrostatics. PET-MAD's energies favour large dipoles more than r²SCAN's do, so it probably exaggerates differences between layers. The slab's free faces can set its gap. The melt's height is fixed by an assumed volume for each oxide, which the added thickness mostly repeats.", "note": "This is one small glass. Its step scatters from glass to glass by 0.6 to 1.2 V, depending on the layer, so only the mean of many is a prediction. A state's shares are as the DFT code divides it among the atoms, and another division would give other shares.", "zero_of_the_shifts": "The blank only adds HfO₂ to HfO₂, which should shift nothing, yet its vacuum step lies 0.21 ± 0.05 V from that of the stack with no layer, for an unknown cause. So the zero of these shifts is unsure by about that much, and those from the blank were mostly more negative than the measured ones.", "threshold_shift_of_all_cells_V": {"mean": -0.306, "standard_error": 0.077, "cells": 124, "mean_from_the_stack_with_no_layer": -0.094}, "r2SCAN": {"vacuum_step_hafnia_less_silica_eV": -1.654, "slab_gap_eV": 2.499, "highest_filled_state_shares": {"Si": 0.04, "O": 0.94, "Hf": 0.0, "Sn": 0.0, "Li": 0.02}, "lowest_empty_state_shares": {"Si": 0.01, "O": 0.57, "Hf": 0.15, "Sn": 0.27, "Li": 0.01}, "threshold_shift_V": 0.067, "largest_force_left_eV_per_angstrom": 0.071, "dopants": {"Li": {"effective_coordination_number": 2.12, "oxygen_bond_angstrom": 1.832, "share_of_its_oxygens_on_Si": 0.25, "share_of_its_oxygens_on_Hf": 0.75}, "Sn": {"effective_coordination_number": 4.63, "oxygen_bond_angstrom": 2.006, "share_of_its_oxygens_on_Si": 0.4, "share_of_its_oxygens_on_Hf": 0.8}}, "Si_O_Si_bridges": 41, "oxygens_on_one_Si": 14, "O_O_bonds": 0}, "structure_from_the_learned_potentials": {"cell_angstrom": [10.5, 10.5, 27.0], "elements": "Si Si Si Si O Si O O O O O O O O Si O Si O O O O Si Si O Si O Si Si O Si O Si O O Si O O Si Si O Si O O O Si O Si O O O O O O O O Si O O O Si O O O O O O Si O O O Si O O O O Hf Hf Hf O O Hf O Hf O Hf O O Hf O O Hf Hf O O Hf Hf O O Hf Hf O O O O Hf O O Hf O Hf O O Hf O O O O O O O Hf O O O O Hf Hf O O O O O Hf Hf O O O O O O O O Hf Hf O O Sn Li O O Li Sn O", "tags": "101101010100101010011001100100000010100100011100110111110010110101011110122222222111122111122121111111221112212121212212111211212211122212122222111111111", "positions_angstrom": [[5.8, 3.011, 12.022], [0.029, 0.477, 6.078], [9.413, 0.734, 13.555], [1.424, 0.877, 9.704], [0.359, 4.674, 5.439], [10.079, 3.308, 10.457], [9.82, 3.483, 7.461], [8.617, 0.553, 12.142], [0.684, 6.24, 7.649], [6.798, 9.233, 11.428], [0.181, 1.954, 5.427], [3.672, 9.9, 7.731], [0.078, 7.117, 10.043], [10.15, 7.222, 5.45], [4.587, 3.881, 9.443], [7.643, 7.976, 5.528], [10.394, 5.909, 9.015], [6.54, 6.491, 7.326], [8.519, 3.264, 5.158], [5.413, 0.13, 9.488], [1.416, 8.549, 11.801], [5.299, 6.483, 8.338], [2.772, 0.63, 7.129], [2.568, 5.583, 12.872], [8.288, 9.74, 11.232], [7.267, 3.893, 7.381], [9.726, 9.904, 8.599], [5.031, 1.757, 14.555], [4.418, 3.445, 7.83], [9.18, 8.419, 5.955], [9.658, 9.838, 5.279], [4.358, 3.107, 6.259], [4.987, 6.878, 5.248], [2.139, 1.494, 8.357], [3.116, 4.273, 12.09], [1.559, 10.446, 6.287], [2.345, 0.485, 10.967], [0.732, 6.16, 6.019], [6.57, 6.749, 5.738], [5.344, 8.0, 8.86], [3.713, 6.039, 5.91], [9.44, 8.628, 7.574], [3.912, 6.239, 7.514], [7.108, 3.767, 12.6], [4.536, 9.417, 9.058], [4.738, 4.197, 12.482], [8.556, 4.02, 8.336], [9.779, 0.637, 7.523], [8.737, 1.993, 14.347], [10.444, 6.528, 12.702], [2.232, 6.563, 5.517], [0.335, 1.937, 10.185], [5.4, 5.294, 9.432], [9.295, 8.599, 11.705], [0.498, 0.936, 13.353], [0.092, 7.672, 11.562], [7.074, 5.351, 5.088], [8.817, 5.601, 8.659], [9.942, 3.579, 12.005], [9.993, 3.36, 5.85], [0.386, 4.544, 9.769], [5.583, 2.864, 10.39], [3.708, 4.437, 5.562], [0.656, 9.959, 9.338], [3.584, 1.677, 6.17], [8.579, 3.178, 9.72], [7.146, 3.866, 5.756], [3.268, 4.094, 10.426], [3.446, 8.814, 10.145], [8.523, 10.141, 9.658], [2.707, 9.45, 11.421], [5.812, 2.971, 5.526], [0.696, 5.618, 18.276], [0.731, 6.72, 21.86], [7.734, 6.72, 21.852], [4.234, 0.101, 20.382], [5.983, 2.766, 21.482], [7.734, 0.103, 20.384], [5.984, 4.236, 20.09], [9.486, 6.765, 19.897], [9.483, 2.765, 21.489], [5.442, 5.758, 15.959], [4.031, 4.304, 16.551], [0.479, 0.848, 15.998], [1.185, 6.282, 14.204], [5.985, 6.764, 19.897], [9.484, 4.236, 20.098], [5.526, 8.636, 12.759], [1.361, 8.17, 14.664], [4.114, 8.007, 17.616], [5.738, 1.302, 17.792], [7.734, 5.351, 20.379], [7.73, 3.913, 21.91], [0.945, 8.187, 17.463], [0.734, 5.353, 20.385], [9.565, 6.951, 17.67], [7.961, 5.155, 14.604], [6.01, 1.017, 15.69], [1.74, 2.09, 14.387], [0.686, 4.388, 16.61], [4.131, 5.496, 18.241], [3.724, 9.413, 12.668], [2.48, 1.517, 19.9], [2.482, 9.489, 20.098], [9.745, 1.315, 17.727], [9.87, 3.193, 17.393], [3.52, 1.228, 14.704], [0.732, 0.103, 20.385], [5.985, 1.513, 19.899], [5.816, 6.906, 17.687], [2.48, 6.767, 19.901], [10.24, 6.101, 15.93], [4.234, 5.352, 20.381], [5.656, 6.725, 13.06], [4.235, 6.718, 21.855], [9.161, 9.952, 14.562], [9.483, 9.488, 20.093], [4.234, 3.911, 21.908], [2.296, 3.144, 16.268], [5.984, 9.485, 20.093], [6.074, 5.153, 14.078], [6.584, 8.586, 17.088], [9.109, 8.726, 16.724], [0.733, 1.471, 21.86], [5.064, 3.386, 14.936], [7.439, 9.777, 15.863], [2.483, 2.765, 21.485], [4.968, 3.027, 17.668], [7.732, 9.162, 21.91], [0.73, 9.163, 21.911], [0.728, 0.285, 18.38], [2.426, 2.996, 12.777], [2.517, 7.02, 17.815], [2.482, 8.016, 21.486], [4.234, 9.16, 21.909], [0.734, 3.913, 21.912], [7.791, 0.612, 17.761], [7.734, 1.47, 21.859], [0.424, 3.998, 14.556], [4.233, 1.469, 21.854], [2.484, 4.238, 20.096], [9.483, 1.516, 19.903], [5.984, 8.014, 21.482], [9.482, 8.014, 21.483], [2.423, 5.746, 16.122], [6.406, 9.211, 14.349], [8.999, 3.825, 13.656], [6.678, 1.283, 9.507], [7.776, 6.101, 18.074], [5.535, 1.696, 12.971], [2.484, 0.989, 18.076], [0.344, 9.347, 15.837], [4.239, 0.271, 18.273]]}, "structure_after_r2SCAN": {"cell_angstrom": [10.5, 10.5, 27.0], "elements": "Si Si Si Si O Si O O O O O O O O Si O Si O O O O Si Si O Si O Si Si O Si O Si O O Si O O Si Si O Si O O O Si O Si O O O O O O O O Si O O O Si O O O O O O Si O O O Si O O O O Hf Hf Hf O O Hf O Hf O Hf O O Hf O O Hf Hf O O Hf Hf O O Hf Hf O O O O Hf O O Hf O Hf O O Hf O O O O O O O Hf O O O O Hf Hf O O O O O Hf Hf O O O O O O O O Hf Hf O O Sn Li O O Li Sn O", "tags": "101101010100101010011001100100000010100100011100110111110010110101011110122222222111122111122121111111221112212121212212111211212211122212122222111111111", "positions_angstrom": [[5.854, 3.064, 11.94], [0.029, 0.477, 6.078], [9.452, 0.848, 13.468], [1.418, 0.879, 9.693], [0.359, 4.674, 5.439], [10.101, 3.321, 10.427], [9.82, 3.483, 7.461], [8.587, 0.642, 12.099], [0.684, 6.24, 7.649], [6.823, 9.262, 11.385], [0.181, 1.954, 5.427], [3.672, 9.9, 7.731], [0.044, 7.145, 10.016], [10.15, 7.222, 5.45], [4.615, 3.891, 9.408], [7.643, 7.976, 5.528], [10.389, 5.917, 9.005], [6.54, 6.491, 7.326], [8.519, 3.264, 5.158], [5.443, 0.15, 9.446], [1.453, 8.546, 11.754], [5.299, 6.483, 8.338], [2.772, 0.63, 7.129], [2.619, 5.675, 12.733], [8.298, 9.803, 11.213], [7.267, 3.893, 7.381], [9.726, 9.904, 8.599], [5.059, 1.835, 14.45], [4.418, 3.445, 7.83], [9.18, 8.419, 5.955], [9.658, 9.838, 5.279], [4.358, 3.107, 6.259], [4.987, 6.878, 5.248], [2.139, 1.494, 8.357], [3.168, 4.344, 12.001], [1.559, 10.446, 6.287], [2.36, 0.501, 10.94], [0.732, 6.16, 6.019], [6.57, 6.749, 5.738], [5.351, 8.005, 8.84], [3.713, 6.039, 5.91], [9.44, 8.628, 7.574], [3.912, 6.239, 7.514], [7.162, 3.812, 12.525], [4.566, 9.43, 9.04], [4.799, 4.272, 12.364], [8.556, 4.02, 8.336], [9.779, 0.637, 7.523], [8.791, 2.093, 14.302], [10.44, 6.578, 12.662], [2.232, 6.563, 5.517], [0.329, 1.935, 10.173], [5.424, 5.304, 9.429], [9.346, 8.702, 11.691], [0.526, 1.054, 13.216], [0.096, 7.719, 11.521], [7.074, 5.351, 5.088], [8.817, 5.601, 8.659], [9.994, 3.618, 11.968], [9.993, 3.36, 5.85], [0.405, 4.558, 9.743], [5.627, 2.88, 10.321], [3.708, 4.437, 5.562], [0.657, 9.956, 9.336], [3.584, 1.677, 6.17], [8.59, 3.184, 9.72], [7.146, 3.866, 5.756], [3.283, 4.105, 10.355], [3.522, 8.838, 10.178], [8.524, 10.187, 9.639], [2.731, 9.481, 11.417], [5.812, 2.971, 5.526], [0.792, 5.756, 18.116], [0.824, 6.887, 21.689], [7.827, 6.887, 21.682], [4.327, 0.268, 20.211], [6.076, 2.933, 21.312], [7.826, 0.27, 20.213], [6.076, 4.403, 19.919], [9.579, 6.932, 19.726], [9.576, 2.932, 21.318], [5.507, 5.851, 15.805], [4.101, 4.41, 16.408], [0.575, 0.96, 15.84], [1.27, 6.412, 14.097], [6.078, 6.931, 19.726], [9.577, 4.404, 19.927], [5.52, 8.706, 12.692], [1.437, 8.298, 14.549], [4.224, 8.121, 17.456], [5.837, 1.463, 17.643], [7.827, 5.518, 20.208], [7.822, 4.08, 21.739], [1.034, 8.312, 17.33], [0.827, 5.52, 20.214], [9.638, 7.067, 17.519], [8.004, 5.27, 14.481], [6.074, 1.117, 15.556], [1.775, 2.167, 14.304], [0.77, 4.5, 16.484], [4.196, 5.625, 18.08], [3.708, 9.483, 12.693], [2.573, 1.684, 19.729], [2.575, 9.656, 19.928], [9.817, 1.433, 17.56], [9.946, 3.309, 17.247], [3.557, 1.304, 14.636], [0.824, 0.27, 20.214], [6.078, 1.68, 19.728], [5.908, 6.996, 17.52], [2.573, 6.934, 19.73], [10.318, 6.21, 15.783], [4.326, 5.519, 20.21], [5.672, 6.8, 12.948], [4.328, 6.885, 21.684], [9.23, 10.052, 14.464], [9.576, 9.655, 19.922], [4.327, 4.078, 21.737], [2.366, 3.244, 16.182], [6.077, 9.652, 19.922], [6.122, 5.228, 13.938], [6.716, 8.653, 16.957], [9.199, 8.848, 16.612], [0.826, 1.638, 21.689], [5.097, 3.467, 14.806], [7.502, 9.884, 15.731], [2.576, 2.932, 21.314], [5.086, 3.191, 17.53], [7.825, 9.329, 21.739], [0.823, 9.33, 21.74], [0.82, 0.438, 18.209], [2.504, 3.081, 12.726], [2.621, 7.152, 17.643], [2.575, 8.183, 21.316], [4.327, 9.327, 21.738], [0.827, 4.08, 21.742], [7.867, 0.727, 17.611], [7.827, 1.638, 21.688], [0.486, 4.068, 14.465], [4.326, 1.636, 21.683], [2.576, 4.405, 19.925], [9.576, 1.683, 19.732], [6.077, 8.181, 21.312], [9.575, 8.182, 21.312], [2.501, 5.855, 15.951], [6.444, 9.286, 14.253], [9.058, 3.923, 13.597], [6.721, 1.29, 9.425], [7.868, 6.179, 17.941], [5.562, 1.752, 12.877], [2.576, 1.152, 17.889], [0.424, 9.461, 15.728], [4.331, 0.441, 18.102]]}, "run_times": ["melt and quench of 2 cells with the learned potential PET-MAD, 64 runs (153 atoms): 2,410 to 6,810 s each on 4 vCPUs (AMD EPYC, Intel Xeon).", "r²SCAN relaxation, 128 runs (153 atoms): 100 to 807 s each on 16 vCPUs (AMD EPYC, Intel Xeon).", "HSE06 single point, 4 runs (153 atoms): 536 to 932 s each on 16 vCPUs (AMD EPYC, Intel Xeon)."]}